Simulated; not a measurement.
{"formula": "C12H9MnO3S", "space_group": "P2_1/m", "property": "band gap", "method": {"name": "HSE06, without phonons or spin–orbit coupling, but for the values that name the coupling", "program": "dft", "known_error": ""}, "notes": ["Coordinates of k are in the reciprocal axes of the conventional cell."], "structure": {"cell": {"a": 6.287, "b": 9.016, "c": 9.808, "beta": 96.66}, "sites": [["Mn", "2e", 0.0292, 0.25, 0.3818], ["H", "2e", 0.3655, 0.25, 0.5983], ["H", "4f", 0.1194, 0.6025, 0.1162], ["H", "4f", 0.2771, 0.5655, 0.982], ["H", "4f", 0.3232, 0.0075, 0.439], ["H", "4f", 0.4, 0.6114, 0.148], ["C", "2e", 0.3402, 0.25, 0.4875], ["C", "2e", 0.9187, 0.25, 0.5381], ["C", "4f", 0.138, 0.6004, 0.6828], ["C", "4f", 0.2675, 0.5507, 0.0914], ["C", "4f", 0.276, 0.1083, 0.1313], ["C", "4f", 0.2961, 0.1695, 0.2625], ["C", "4f", 0.3133, 0.1207, 0.4036], ["O", "2e", 0.8462, 0.25, 0.6414], ["O", "4f", 0.2392, 0.4995, 0.7241], ["S", "2e", 0.2618, 0.25, 0.0153]], "relaxed_in": "r²SCAN+rVV10", "starting_structure": "a measured one from the Crystallography Open Database"}, "values": {"band_gap_eV": 2.68, "gap_type": "direct", "valence_top_at": "zone-boundary point k = (0, 0, 0.5)", "conduction_bottom_at": "zone-boundary point k = (0, 0, 0.5)", "least_direct_gap_eV": 2.68, "band_gap_with_spin_orbit_eV": 2.68}, "ground_state": {"method": "r²SCAN+rVV10", "program": "dft", "energy_above_hull_meV_per_atom": 289, "band_gap_eV": 1.92, "magnetic_order": "none"}, "notes_on_the_results": {"notes": ["Spin–orbit coupling doesn't change the gap in r²SCAN on this structure, and so is taken not to change HSE06's."]}, "run_times": {"this_property": ["HSE06 single point with band energies (52 atoms, 24 k-points, bands at 4 k-points): 31 s on 32 vCPUs (Intel Xeon).", "r²SCAN single point, 2 runs (52 atoms): 10 s (24 k-points) and 18 s (72 k-points) on 16 vCPUs (Intel Xeon).", "r²SCAN single point with band energies, 2 runs (52 atoms, 24 k-points): 11 s (bands at 5 k-points) and 20 s (bands at 57 k-points) on 16 vCPUs (Intel Xeon).", "r²SCAN+SOC single point with band energies (52 atoms, 24 k-points, with a search for the band edges over many further k-points): 39 s on 16 vCPUs (Intel Xeon).", "Together these used 43 vCPU-minutes.", "Of these, the runs added for a study of the band edges with spin–orbit coupling (methods run: r²SCAN, r²SCAN+SOC) used 26 vCPU-minutes.", "A calculation may also rest on runs that weren't added for it."]}}